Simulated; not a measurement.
{"formula": "C2H10CeCl3O3", "space_group": "P-1", "property": "magnetic ground state among collinear orders", "method": {"name": "r²SCAN+rVV10", "program": "dft", "known_error": "On compounds of Ce, Yb and the actinides in our tests, it told rightly whether a magnet has a net moment or is an antiferromagnet in 29 of 41, and gave moments to 30 of 43 that have no magnetic order."}, "notes": ["The moments are spins alone, and a site's is that within a sphere whose radius is about 0.4 of its atom's shortest bond.", "r²SCAN leaves the 4f electron of trivalent Ce at the Fermi level, which can make an insulator a metal. A partly filled 4f shell has several states in r²SCAN, and a calculation can end in one that is up to 0.1 eV per atom above the lowest.", "The moment on Ce is the spin alone, without the orbital moment, which opposes the spin and is usually larger."], "caution": "Some of these results are doubtful; see the notes after them.", "values": {"magnetic_order": "ferromagnetic", "kind_of_order_is_decided_in_this_method": false, "net_moment_μB_per_formula_unit": 1.0, "magnetisation_T": 0.052, "site_moments_μB": {"Ce": 0.96}, "list_of_orders": [{"order": "spins opposed in all of the Ce–Ce pairs at 4.52 Å, all at 4.70 Å, all at 6.94 Å and half at 7.29 Å", "energy_meV_per_magnetic_atom": -2.6}, {"order": "spins opposed in none of the Ce–Ce pairs at 4.52 Å, none at 4.70 Å, all at 6.94 Å and half at 7.29 Å", "energy_meV_per_magnetic_atom": -2.3}, {"order": "spins opposed in all of the Ce–Ce pairs at 4.52 Å, none at 4.70 Å, none at 6.94 Å and all at 7.29 Å", "energy_meV_per_magnetic_atom": -1.3}, {"order": "spins opposed in none of the Ce–Ce pairs at 4.52 Å, all at 4.70 Å, none at 6.94 Å and none at 7.29 Å", "energy_meV_per_magnetic_atom": -0.9}, {"order": "parallel spins", "energy_meV_per_magnetic_atom": 0}]}, "structure": {"cell": {"a": 6.936, "b": 8.703, "c": 8.627, "alpha": 65.73, "beta": 73.05, "gamma": 89.29}, "sites": [["Ce", "2i", 0.0999, 0.2741, 0.4249], ["H", "2i", 0.0695, -0.0138, 0.7714], ["H", "2i", 0.1781, 0.5638, 0.0551], ["H", "2i", 0.2012, 0.2278, 0.8654], ["H", "2i", 0.2117, 0.0052, 0.9532], ["H", "2i", 0.3498, 0.7508, 0.1401], ["H", "2i", 0.3947, 0.1425, 0.7464], ["H", "2i", 0.4743, 0.7243, 0.9411], ["H", "2i", 0.4352, 0.785, 0.6436], ["H", "2i", 0.4562, 0.6389, 0.5852], ["H", "2i", 0.4679, 0.3957, 0.8583], ["C", "2i", 0.2371, 0.1217, 0.8308], ["C", "2i", 0.4124, 0.6604, 0.0866], ["O", "2i", 0.1015, 0.1078, 0.7371], ["O", "2i", 0.2583, 0.5245, 0.1376], ["O", "2i", 0.4685, 0.2882, 0.3858], ["Cl", "2i", 0.0723, 0.7273, 0.8397], ["Cl", "2i", 0.2207, 0.5209, 0.5366], ["Cl", "2i", 0.2495, 0.9881, 0.3734]], "relaxed_in": "r²SCAN+rVV10", "starting_structure": "a measured one from the Crystallography Open Database"}, "ground_state": {"method": "r²SCAN+rVV10", "program": "dft", "energy_above_hull_meV_per_atom": 84}, "notes_on_the_results": {"notes": ["By their coarse meshes of k-points, the list's energies can be several meV off.", "The magnetic order is undecided, since the lowest states are too close to rank with confidence. One of them has opposed spins and no net moment, and the values are for another.", "This is the lowest state found from 17 collinear starts. The list's distances and energies, per Ce, are from rougher runs with fewer k-points, on the structure relaxed from parallel spins. With the full k-points, and relaxed only where that promised a gain, the best other state lies 0.1 meV per Ce higher. The gap depends on the order: in r²SCAN+rVV10 and on the same k-points, another state, with opposed spins and no net moment, has a gap that is 0.05 eV wider. The list leaves out further states, from −0.1 up.", "Beside the open 4f shell of trivalent Ce, the gap in r²SCAN+rVV10 usually opens at the 4f levels, and one of this size was typically a third of HSE06's in our tests."]}}